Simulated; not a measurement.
{"formula": "Mg7PdIn2", "space_group": "C2/c", "property": "plasma frequency and Fermi velocity", "method": {"name": "r²SCAN", "program": "The DFT code and BoltzTraP2 26.3.1", "known_error": "In our tests on 28 metals, its plasma frequencies missed the measured ones by 13% in the median and were mostly too high, most of all in the magnets Fe and FeSn, at 1.7 and 2.6 times the measured."}, "notes": ["BoltzTraP2 interpolated the bands from 7774 irreducible k-points. The sums over the Fermi surface are at 300 K, without spin–orbit coupling. The plasma frequency is Drude's, unscreened. All electrons are taken to have one mean free path λ, which isn't calculated. Correlations that make electrons heavier are left out."], "values": {"plasma_frequency_eV": 4.51, "rms_fermi_velocity_1e5_m_per_s": 6.93, "resistivity_times_mean_free_path_1e-16_ohm_m2": 18.2, "lowest_plasma_frequency_eV": 4.09, "highest_plasma_frequency_eV": 5.24, "resistivity_times_mean_free_path_along_best_axis_1e-16_ohm_m2": 14.5, "resistivity_times_mean_free_path_along_worst_axis_1e-16_ohm_m2": 20.9}, "structure": {"cell": {"a": 14.125, "b": 8.415, "c": 9.434, "beta": 129.41}, "sites": [["Mg", "4e", 0, 0.1678, 0.25], ["Mg", "8f", 0.1003, 0.3738, 0.1064], ["Mg", "8f", 0.1294, 0.243, 0.7901], ["Mg", "8f", 0.2191, 0.4041, 0.5308], ["Pd", "4e", 0, 0.5024, 0.25], ["In", "8f", 0.1363, 0.0285, 0.0801]], "relaxed_in": "r²SCAN", "starting_structure": "a calculated one from the Alexandria database"}, "ground_state": {"method": "r²SCAN", "program": "dft", "energy_above_hull_meV_per_atom": 26, "magnetic_order": "none"}, "notes_on_the_results": {"notes": ["The plasma frequency is 5.24 eV at 19° from the normal to the bc plane, 4.10 along b and 4.09 at 19° from c, with a root mean square of 4.51. On their own k-mesh, these sums have 0.35 states per eV and atom at the Fermi level.", "The resistivity times λ is 14.5 × 10⁻¹⁶ Ω m² at 19° from the normal to the bc plane and 20.9 across that direction, with a harmonic mean of 18.2."]}, "run_times": {"this_property": ["r²SCAN single point with band energies, 17 runs (20 atoms, 5×5×5 k-mesh): from 11 s (bands at 55 k-points) to 2.4 min (bands at 1,296 k-points) on 16 vCPUs, summing to 22 min.", "BoltzTraP2, band interpolation and Boltzmann transport, 5 runs (20 atoms, 7 bands): from 4 s (55 irreducible k-points) to 41 s (2,663 irreducible k-points) on 4 vCPUs (AMD EPYC), summing to 67 s.", "BoltzTraP2, band interpolation and Boltzmann transport (20 atoms, 7 bands, 7,774 irreducible k-points): 2.7 min on 32 vCPUs (Intel Xeon).", "Together these used 7.3 vCPU-hours."]}}